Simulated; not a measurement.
{"formula": "K3Cr11S18", "space_group": "C2/m", "property": "magnetic ground state among collinear orders", "method": {"name": "r²SCAN", "program": "dft", "known_error": "On insulators without a U in our tests, it told rightly whether a magnet has a net moment or is an antiferromagnet in 124 of 135, missed measured ordered moments by 0.4 μB on average, and gave an order to 9 of 22 that really have none. Its competing phases and elements may have used one too. Put on one zero, their energies agreed within 0.13 meV per atom in nine of ten, but about one magnetic run in fifty ended in another state."}, "notes": ["The moments are spins alone, and a site's is that within a sphere whose radius is about 0.4 of its atom's shortest bond.", "A label such as Cr1 counts that element's sites, in the structure's order."], "caution": "Some of these results are doubtful; see the notes after them.", "values": {"magnetic_order": "antiferromagnetic", "kind_of_order_is_decided_in_this_method": true, "net_moment_μB_per_formula_unit": 0.0, "site_moments_μB": {"Cr1": [2.76, -2.76], "Cr2": [2.7, -2.7], "Cr3": [2.68, -2.68], "Cr4": [2.7, -2.7], "Cr5": [2.71, -2.71], "Cr6": [2.69, -2.69], "S2": [0.05, -0.05], "S3": [0.08, -0.08], "S5": [0.04, -0.04], "S6": [0.04, -0.04], "S7": [0.1, -0.1], "S8": [0.09, -0.09], "S9": [0.04, -0.04]}, "list_of_orders": [{"order": "the ground state's order (spins opposed in all of the Cr4–Cr5 pairs at 3.03 Å, all of the Cr2–Cr3 pairs at 3.03 Å, all of the Cr4–Cr4 pairs at 3.67 Å, all of the Cr5–Cr6 pairs at 4.42 Å, all of the Cr4–Cr5 pairs at 4.64 Å and all of the Cr2–Cr3 pairs at 4.64 Å)", "energy_meV_per_magnetic_atom": -10.0}, {"order": "spins opposed in all of the Cr4–Cr5 pairs at 3.03 Å, none of the Cr2–Cr3 pairs at 3.03 Å, all of the Cr4–Cr4 pairs at 3.67 Å, all of the Cr5–Cr6 pairs at 4.42 Å, all of the Cr4–Cr5 pairs at 4.64 Å and none of the Cr2–Cr3 pairs at 4.64 Å", "energy_meV_per_magnetic_atom": -7.8}, {"order": "spins opposed in all of the Cr4–Cr5 pairs at 3.03 Å, all of the Cr2–Cr3 pairs at 3.03 Å, none of the Cr4–Cr4 pairs at 3.67 Å, all of the Cr5–Cr6 pairs at 4.42 Å, all of the Cr4–Cr5 pairs at 4.64 Å and all of the Cr2–Cr3 pairs at 4.64 Å", "energy_meV_per_magnetic_atom": -7.3}, {"order": "parallel spins", "energy_meV_per_magnetic_atom": 0}]}, "structure": {"cell": {"a": 21.28, "b": 3.508, "c": 16.439, "beta": 99.82}, "sites": [["K", "2a", 0, 0, 0], ["K", "4i", 0.3046, 0, 0.4074], ["Cr", "2d", 0, 0.5, 0.5], ["Cr", "4i", 0.0308, 0, 0.7527], ["Cr", "4i", 0.0899, 0, 0.3663], ["Cr", "4i", 0.2079, 0, 0.0713], ["Cr", "4i", 0.3328, 0, 0.1792], ["Cr", "4i", 0.3488, 0, 0.7761], ["S", "4i", 0.076, 0, 0.2178], ["S", "4i", 0.0787, 0, 0.5075], ["S", "4i", 0.1357, 0, 0.7266], ["S", "4i", 0.2064, 0, 0.9241], ["S", "4i", 0.2267, 0, 0.2183], ["S", "4i", 0.3327, 0, 0.6239], ["S", "4i", 0.3657, 0, 0.9259], ["S", "4i", 0.4379, 0, 0.1512], ["S", "4i", 0.4955, 0, 0.6469]], "relaxed_in": "r²SCAN", "starting_structure": "a calculated one from the Materials Project"}, "ground_state": {"method": "r²SCAN", "program": "dft", "energy_above_hull_meV_per_atom": 0}, "notes_on_the_results": {"notes": ["By their coarse meshes of k-points, the list's energies can be several meV off.", "Spins are opposed in all of the Cr4–Cr5 pairs at 2.93 Å and in all of the Cr2–Cr3 pairs at 2.95 Å.", "This is the lowest state found from 66 collinear starts. The list's distances and energies, per Cr, are from rougher runs with fewer k-points, on the structure relaxed from parallel spins. With the two compared states relaxed and with the full k-points, this state lies 18.9 meV per Cr below parallel spins. The list leaves out further states, from −6.3 up.", "Without a U, the gap in r²SCAN of a compound with moments on an open d shell can be several times too narrow."]}}